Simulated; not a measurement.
{"material": "amorphous SiO₂/largely crystalline HfO₂ with an oxide layer of 75% Tb and 25% Sc", "family": "dipole layers between amorphous silica and largely crystalline hafnia", "design": {"dopant": "Sc", "codopant": "Tb", "share": 75}, "added_cations_1e14_per_cm2": {"Sc": 1.81, "Tb": 5.44}, "method": "Learned potentials made this structure. NEP89 quenched the two films, and PET-MAD relaxed them, and then, with every mass set to 25 u, melted the middle of the stack at 5000 K, held it at 3200 K for 4.5 ps, cooled it to 1400 K in 9 ps and then to 100 K, and relaxed it. r²SCAN in our DFT code at 500 eV (PAW, Γ point, dipole correction) then relaxed it for up to 12 steps, towards 0.12 eV/Å. Atoms tagged 0 stayed where the potentials put them, and those tagged 2 moved as one body. The undoped stacks' and crystalline oxides' values were calculated beforehand in our DFT code, with the same PAW files. A threshold shift is the vacuum step of a blank, which is the same stack with a layer of HfO₂, less this stack's. The learned potential is poor for open 4f shells, so it melted Y in place of Tb, and only the DFT relaxation tells the two apart. There Tb is trivalent, with its 4f electrons held in the core, so their levels are left out of the gap.", "check_against_measurements": "This method missed its check: for six elements, differences between mean shifts were 0.32 V off, where 0.25 was allowed and predicting no change gives 0.44. That supports a large change's direction, and not its size. The other quantities are unchecked. Measured with Sc alone, in other stacks: −0.05 V for a whole film of its oxide, with fixed charge taken out (Adachi et al., ECS Transactions 11(4), 157, 2007). No measured shift was compared for Tb.", "limits": "There is no silicon channel, gate metal or fixed charge, and the layer was put at the interface by hand. The potentials have no explicit long-range electrostatics. PET-MAD's energies favour large dipoles more than r²SCAN's do, so it probably exaggerates differences between layers. The slab's free faces can set its gap. The melt's height is fixed by an assumed volume for each oxide, which the added thickness mostly repeats.", "note": "This is one small glass. Its step scatters from glass to glass by 0.6 to 1.2 V, depending on the layer, so only the mean of many is a prediction. A state's shares are as our DFT code divides it among the atoms, and another division would give other shares.", "caution": "Some of these results are doubtful; see the notes after them.", "zero_of_the_shifts": "The blank only adds HfO₂ to HfO₂, which should shift nothing, yet its vacuum step lies 0.26 ± 0.05 V from that of the stack with no layer, for an unknown cause. So the zero of these shifts is unsure by about that much, and those from the blank were mostly more negative than the measured ones. This layer's mean shift is negative from the blank and positive from the stack with no layer, so the calculation doesn't show which way it moves a threshold.", "threshold_shift_of_all_cells_V": {"mean": -0.254, "standard_error": 0.078, "cells": 127, "mean_from_the_stack_with_no_layer": 0.014}, "r2SCAN": {"vacuum_step_hafnia_less_silica_eV": 1.045, "slab_gap_eV": 2.689, "highest_filled_state_shares": {"O": 0.95, "Si": 0.0, "Hf": 0.05, "Sc": 0.0, "Tb": 0.0}, "lowest_empty_state_shares": {"O": 0.56, "Si": 0.43, "Hf": 0.0, "Sc": 0.0, "Tb": 0.0}, "threshold_shift_V": -2.434, "largest_force_left_eV_per_angstrom": 0.86, "dopants": {"Sc": {"effective_coordination_number": 4.54, "oxygen_bond_angstrom": 2.038, "share_of_its_oxygens_on_Si": 0.22, "share_of_its_oxygens_on_Hf": 0.67}, "Tb": {"effective_coordination_number": 4.8, "oxygen_bond_angstrom": 2.253, "share_of_its_oxygens_on_Si": 0.56, "share_of_its_oxygens_on_Hf": 0.59}}, "Si_O_Si_bridges": 40, "oxygens_on_one_Si": 15, "O_O_bonds": 0}, "structure_from_the_learned_potentials": {"cell_angstrom": [10.5, 10.5, 29.0], "elements": "O O O Si O O Si Si O O O O O O Si O O Si Si O O O Si O O Si Si Si Si O O O Si Si O O O O O O O O O Si O Si O O O O O O Si Si Si O Si O Si O Si O O Si O Si Si O O O O O O O Hf O O O Hf O O O Hf O O O O Hf Hf Hf O Hf Hf Hf O Hf Hf O Hf O Hf Hf O O O Hf Hf O O O O O Hf O O O Hf O O O Hf Hf O Hf O Hf Hf O O O O O O O O O Hf O O O O O O O O O Sc O Tb Tb O O O O Tb O Tb Tb Tb O O O O Sc", "tags": "00101011101100111000011000001111010101111000110011001100011111110000110021212221121112122211212111211121221221111212221222212111111222112222121211111111111111111111", "positions_angstrom": [[1.993, 1.491, 8.795], [4.124, 2.274, 7.398], [4.861, 1.256, 9.974], [9.264, 4.665, 5.874], [6.73, 8.419, 13.008], [5.684, 2.677, 5.367], [4.727, 10.175, 9.473], [0.96, 5.217, 11.176], [5.671, 3.498, 11.164], [8.797, 4.752, 7.428], [6.655, 1.376, 16.415], [1.012, 5.725, 9.607], [2.145, 7.383, 7.858], [10.11, 0.345, 8.55], [6.344, 4.902, 10.662], [10.427, 0.876, 15.587], [3.522, 3.455, 9.666], [0.971, 0.713, 7.787], [4.201, 2.12, 5.792], [4.209, 0.537, 5.43], [8.827, 8.846, 5.883], [2.271, 4.563, 11.798], [8.636, 0.13, 9.025], [0.707, 1.694, 6.505], [6.186, 9.282, 5.863], [2.077, 8.446, 6.625], [9.853, 7.606, 6.193], [4.667, 9.713, 6.251], [2.944, 3.7, 13.015], [3.503, 2.328, 12.072], [7.797, 4.813, 11.443], [6.706, 4.738, 9.057], [0.854, 7.152, 8.823], [8.837, 3.604, 11.188], [7.365, 2.613, 7.497], [5.479, 6.154, 11.0], [4.688, 10.034, 7.839], [3.41, 9.64, 10.27], [9.041, 8.156, 11.738], [0.628, 8.219, 10.086], [2.046, 3.004, 14.138], [10.065, 7.369, 7.819], [2.804, 2.816, 5.219], [7.881, 3.848, 8.415], [5.976, 9.352, 10.02], [9.225, 0.845, 11.9], [1.689, 9.894, 7.23], [1.978, 3.761, 7.496], [10.334, 4.096, 11.342], [3.71, 8.051, 15.363], [3.549, 8.567, 5.95], [7.71, 10.076, 7.887], [4.426, 2.605, 10.728], [0.151, 7.991, 11.666], [2.926, 2.761, 8.365], [8.186, 3.61, 5.2], [1.425, 3.113, 6.111], [3.688, 9.138, 12.907], [5.4, 1.293, 15.369], [8.344, 0.302, 10.533], [3.712, 9.4, 14.514], [8.594, 2.324, 12.152], [3.972, 4.751, 13.691], [8.262, 8.73, 13.078], [9.304, 6.249, 5.457], [7.235, 2.443, 5.875], [7.643, 9.903, 6.276], [7.726, 0.898, 5.584], [8.682, 3.098, 9.618], [0.576, 6.495, 12.085], [0.268, 4.088, 5.54], [0.856, 7.983, 5.642], [8.382, 4.806, 23.747], [1.526, 10.202, 18.052], [1.838, 3.053, 23.371], [4.598, 3.057, 18.427], [8.38, 1.307, 23.743], [0.367, 10.054, 21.986], [9.753, 8.304, 22.272], [1.644, 2.947, 17.855], [0.823, 9.003, 12.748], [0.365, 3.056, 21.984], [0.196, 9.587, 14.816], [6.726, 9.873, 18.157], [9.541, 4.804, 19.997], [3.09, 10.061, 21.788], [4.242, 8.268, 20.165], [1.839, 10.054, 23.373], [1.839, 6.553, 23.367], [7.09, 6.554, 23.375], [6.974, 4.906, 19.942], [2.953, 3.01, 19.646], [4.505, 8.306, 22.269], [2.867, 10.057, 19.643], [3.133, 8.306, 23.739], [5.58, 8.284, 18.607], [8.182, 6.587, 19.666], [6.976, 8.242, 20.047], [7.086, 3.054, 23.372], [4.273, 1.176, 20.073], [8.129, 3.144, 19.634], [0.312, 4.689, 18.259], [0.69, 1.305, 23.799], [1.749, 8.212, 19.668], [3.133, 4.804, 23.738], [9.753, 1.304, 22.272], [8.098, 10.092, 19.67], [5.942, 8.308, 23.8], [5.615, 3.053, 21.981], [2.269, 10.264, 14.698], [9.427, 1.296, 20.204], [1.748, 4.694, 19.83], [5.44, 1.11, 18.219], [3.092, 6.556, 21.783], [6.911, 6.699, 17.913], [5.618, 6.556, 21.985], [4.5, 1.304, 22.272], [0.692, 4.807, 23.797], [0.271, 0.871, 11.585], [8.341, 10.055, 21.788], [7.088, 10.054, 23.372], [9.751, 4.805, 22.272], [8.383, 8.304, 23.745], [5.6, 4.853, 18.35], [0.692, 8.302, 23.798], [2.849, 6.452, 19.635], [0.257, 8.503, 18.311], [5.679, 2.435, 14.282], [10.025, 4.709, 16.35], [1.776, 1.345, 19.986], [7.197, 3.676, 17.804], [8.34, 6.554, 21.789], [0.367, 6.554, 21.978], [5.941, 4.804, 23.796], [6.981, 1.45, 19.55], [7.621, 4.806, 15.113], [4.504, 4.804, 22.267], [5.939, 1.304, 23.798], [3.086, 3.05, 21.784], [3.132, 1.306, 23.747], [4.269, 4.904, 20.09], [8.337, 3.058, 21.788], [1.739, 6.159, 17.774], [5.619, 10.055, 21.979], [0.313, 8.29, 16.259], [9.509, 8.329, 20.103], [0.269, 1.238, 18.672], [4.131, 1.532, 16.381], [5.18, 8.174, 11.589], [8.45, 3.003, 16.194], [4.261, 9.9, 18.17], [5.036, 10.331, 14.739], [9.487, 10.086, 18.228], [4.946, 4.891, 16.329], [3.227, 6.173, 16.156], [9.007, 8.224, 14.44], [2.287, 0.06, 11.905], [2.0, 1.78, 15.897], [8.765, 6.454, 16.064], [8.766, 10.349, 13.112], [4.272, 6.645, 18.118], [9.606, 6.653, 18.14], [9.567, 2.866, 18.165], [5.73, 4.355, 14.612]]}, "structure_after_r2SCAN": {"cell_angstrom": [10.5, 10.5, 29.0], "elements": "O O O Si O O Si Si O O O O O O Si O O Si Si O O O Si O O Si Si Si Si O O O Si Si O O O O O O O O O Si O Si O O O O O O Si Si Si O Si O Si O Si O O Si O Si Si O O O O O O O Hf O O O Hf O O O Hf O O O O Hf Hf Hf O Hf Hf Hf O Hf Hf O Hf O Hf Hf O O O Hf Hf O O O O O Hf O O O Hf O O O Hf Hf O Hf O Hf Hf O O O O O O O O O Hf O O O O O O O O O Sc O Tb Tb O O O O Tb O Tb Tb Tb O O O O Sc", "tags": "00101011101100111000011000001111010101111000110011001100011111110000110021212221121112122211212111211121221221111212221222212111111222112222121211111111111111111111", "positions_angstrom": [[1.993, 1.491, 8.795], [4.124, 2.274, 7.398], [5.192, 1.3, 9.813], [9.264, 4.665, 5.874], [6.804, 8.248, 12.96], [5.684, 2.677, 5.367], [4.844, 10.226, 9.456], [1.0, 5.166, 11.124], [5.74, 3.504, 11.18], [8.797, 4.752, 7.428], [6.85, 0.802, 15.869], [0.993, 5.696, 9.559], [2.145, 7.383, 7.858], [10.11, 0.345, 8.55], [6.386, 4.909, 10.648], [10.629, 0.59, 15.595], [3.653, 3.428, 9.604], [0.971, 0.713, 7.787], [4.201, 2.12, 5.792], [4.209, 0.537, 5.43], [8.827, 8.846, 5.883], [2.302, 4.433, 11.675], [8.641, 0.092, 9.032], [0.707, 1.694, 6.505], [6.186, 9.282, 5.863], [2.077, 8.446, 6.625], [9.853, 7.606, 6.193], [4.667, 9.713, 6.251], [2.924, 3.419, 12.794], [3.63, 2.197, 11.857], [7.832, 4.812, 11.43], [6.704, 4.737, 9.041], [0.854, 7.152, 8.823], [8.858, 3.582, 11.195], [7.365, 2.613, 7.497], [5.485, 6.131, 10.963], [4.688, 10.034, 7.839], [3.537, 9.867, 10.306], [9.079, 8.07, 11.67], [0.675, 8.209, 10.076], [1.957, 2.467, 13.609], [10.065, 7.369, 7.819], [2.804, 2.816, 5.219], [7.881, 3.848, 8.415], [6.05, 9.302, 9.924], [9.218, 0.777, 11.864], [1.689, 9.894, 7.23], [1.978, 3.761, 7.496], [10.352, 4.08, 11.351], [3.93, 7.688, 15.117], [3.549, 8.567, 5.95], [7.71, 10.076, 7.887], [4.602, 2.551, 10.605], [0.187, 7.943, 11.648], [2.926, 2.761, 8.365], [8.186, 3.61, 5.2], [1.425, 3.113, 6.111], [3.459, 8.667, 12.684], [5.551, 0.851, 14.905], [8.303, 0.298, 10.516], [3.734, 9.0, 14.25], [8.646, 2.286, 12.142], [3.848, 4.328, 13.72], [8.313, 8.642, 13.034], [9.304, 6.249, 5.457], [7.235, 2.443, 5.875], [7.643, 9.903, 6.276], [7.726, 0.898, 5.584], [8.695, 3.12, 9.614], [0.693, 6.457, 12.041], [0.268, 4.088, 5.54], [0.856, 7.983, 5.642], [8.682, 4.229, 23.304], [1.778, 9.528, 17.62], [2.138, 2.476, 22.928], [4.884, 2.498, 18.006], [8.68, 0.729, 23.3], [0.666, 9.477, 21.543], [10.053, 7.726, 21.83], [1.978, 2.563, 17.432], [0.758, 8.954, 12.766], [0.664, 2.478, 21.541], [0.33, 9.222, 14.856], [7.01, 9.326, 17.701], [9.818, 4.23, 19.599], [3.389, 9.484, 21.345], [4.554, 7.713, 19.717], [2.139, 9.477, 22.931], [2.139, 5.975, 22.924], [7.389, 5.976, 22.932], [7.257, 4.333, 19.5], [3.238, 2.469, 19.22], [4.805, 7.729, 21.827], [3.147, 9.509, 19.203], [3.433, 7.729, 23.297], [5.862, 7.734, 18.151], [8.437, 6.008, 19.258], [7.261, 7.679, 19.586], [7.385, 2.476, 22.929], [4.552, 0.62, 19.63], [8.411, 2.563, 19.205], [0.573, 4.168, 17.898], [0.99, 0.728, 23.357], [2.052, 7.666, 19.363], [3.433, 4.226, 23.295], [10.052, 0.727, 21.829], [8.394, 9.501, 19.214], [6.242, 7.73, 23.357], [5.915, 2.476, 21.539], [2.38, 9.931, 14.554], [9.722, 0.675, 19.719], [2.029, 4.171, 19.429], [5.731, 0.553, 17.773], [3.391, 5.978, 21.341], [7.207, 6.138, 17.449], [5.917, 5.978, 21.542], [4.8, 0.726, 21.829], [0.992, 4.23, 23.354], [0.248, 0.745, 11.486], [8.64, 9.477, 21.346], [7.388, 9.477, 22.929], [10.051, 4.227, 21.83], [8.683, 7.727, 23.302], [5.88, 4.284, 17.924], [0.992, 7.724, 23.355], [3.158, 5.913, 19.245], [0.598, 7.807, 17.972], [5.759, 2.02, 13.832], [10.296, 4.186, 15.934], [2.05, 0.797, 19.414], [7.462, 3.071, 17.37], [8.639, 5.977, 21.346], [0.667, 5.976, 21.535], [6.24, 4.227, 23.354], [7.273, 0.871, 19.1], [7.833, 4.287, 14.692], [4.804, 4.227, 21.825], [6.239, 0.726, 23.355], [3.386, 2.472, 21.342], [3.431, 0.728, 23.305], [4.563, 4.347, 19.648], [8.637, 2.48, 21.345], [1.954, 5.756, 17.443], [5.919, 9.478, 21.536], [0.598, 7.626, 15.885], [9.808, 7.737, 19.673], [0.484, 0.601, 18.128], [4.336, 1.056, 15.977], [5.244, 8.166, 11.544], [8.773, 2.457, 15.762], [4.537, 9.36, 17.721], [5.038, 9.989, 14.146], [9.753, 9.394, 17.728], [5.219, 4.412, 15.934], [3.445, 5.724, 15.773], [9.079, 8.107, 14.364], [2.278, 0.052, 12.013], [2.236, 1.521, 15.54], [8.956, 5.936, 15.721], [8.685, 10.285, 13.034], [4.546, 6.098, 17.698], [9.861, 6.033, 17.756], [9.869, 2.339, 17.76], [5.936, 3.92, 14.209]]}, "notes_on_the_results": {"known_limit": "Where our DFT code holds a lanthanide's 4f shell in the core, it uses pslibrary's PAW files with an added f projector. That projector was set by agreement with VASP, so a repeat in VASP isn't wholly independent. "}, "run_times": ["melt and quench of 2 cells with the learned potential PET-MAD, 64 runs (164 atoms): 1,965 to 4,419 s each on 4 vCPUs (AMD EPYC, Intel Xeon).", "r²SCAN relaxation in our DFT code, 128 runs (164 atoms): 109 to 863 s each on 16 vCPUs (AMD EPYC, Intel Xeon).", "HSE06 single point in our DFT code, 4 runs (164 atoms): 542 to 845 s each on 16 vCPUs (AMD EPYC, Intel Xeon)."]}